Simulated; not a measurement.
{"formula": "Rb2CoF4", "space_group": "I4/mmm", "property": "altermagnetism and spin splitting", "method": {"name": "r²SCAN+U (U = 2.3 eV on Co)", "program": "dft", "known_error": "Its classing of a given order agreed with a second analysis for all 137 antiferromagnets in our tests, so it is as sure as the calculated order and structure."}, "notes": ["In the calculated order, spins are opposed in all of the Co–Co pairs at 4.14 Å and in none at 5.85 Å. The real crystal's pattern can be another.", "The remaining notes are on the crystal's structure and ground state.", "In our tests on five chlorides and bromides, the gap in r²SCAN with a U was up to 1.5 eV too narrow. We have tested no fluoride, whose gap may be several eV too narrow.", "r²SCAN+U can choose the wrong magnetic order, or give one to a crystal that really has none."], "values": {"is_altermagnet": false, "largest_spin_moment_within_a_sphere_μB": 2.63}, "structure": {"cell": {"a": 4.137, "c": 13.717}, "sites": [["Rb", "4e", 0, 0, 0.3539], ["Co", "2a", 0, 0, 0], ["F", "4c", 0, 0.5, 0], ["F", "4e", 0, 0, 0.148]], "relaxed_in": "r²SCAN+U (U = 2.3 eV on Co)", "starting_structure": "a calculated one from the Materials Project"}, "ground_state": {"method": "r²SCAN+U", "program": "dft", "energy_above_hull_meV_per_atom": 0, "magnetic_order": "antiferromagnetic"}, "notes_on_the_results": {"notes": ["It isn't an altermagnet, since a translation takes one spin's atoms to the other's, which makes the two spins' bands the same at every k-point. None of the orders that were searched is one."]}}